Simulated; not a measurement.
{"formula": "NpH3CPO5", "space_group": "P-1", "property": "orbital make-up of the electronic states", "method": {"name": "r²SCAN+rVV10, with Löwdin's projections of the states", "program": "our DFT code", "known_error": "In our tests on 61 crystals, our DFT code and VASP agreed within 0.05 eV on a centre and 1 point on a share nine times in ten, but another choice of orbitals often changes a share by 10 to 60% of itself, and typically moves a centre by 0.1 eV, or by 0.3 for an early metal's d and 0.7 for a metal's p."}, "notes": ["Our DFT code projects the states on free atoms' orbitals, made orthogonal by Löwdin's method, and our own script averages over energy, so counts and shares are approximate.", "A shell's centre is the mean energy of the middle 80% of its filled states, over all its element's atoms, and its marks are the means around their 10% and 90% points. Its count includes its share of the bonds, so a formally empty shell has one too.", "What a shell has below the lowest energy that is counted, as in the 2s bands of N, O and F, is left out, so its count can be short.", "Energies are from the valence-band top, and states are counted down to −12 eV. A shell may have gaps between its marks, so its centre is a mean and needn't be a level. Weight in a distant band can pull a mark far out, and the centre too.", "In reality the 5f states of Np are much changed by spin–orbit coupling and by correlation, which are left out, so their figures are only a rough guide.", "The shares of the highest filled and the lowest empty state are means over any states that are degenerate with them. Those within 0.3 eV can differ, since a flatter band nearby can outweigh that state.", "The rest of the states lies in shells that aren't named, such as most elements' outer s, or in no orbital, as between the atoms. Most metals' empty p shells aren't projected on, so their neighbours' counts and shares take in part of that weight.", "The d shell of Np is wide enough to take in part of the neighbours' states, so its weight in the filled states can be too high.", "The remaining notes are on the crystal's structure and ground state.", "A partly filled 5f shell has several states in r²SCAN, and a calculation can end in one that is up to 0.1 eV per atom above the lowest, with another gap and another ranking of the magnetic orders.", "The ground state's moments on neptunium are the spins alone, without the orbital moments that spin–orbit coupling brings. The real moments on neptunium, and their order, may be quite different, or they may vanish.", "r²SCAN puts the filled 5f levels of neptunium too high and the empty ones too low, so the real gap may be much wider than r²SCAN's, as it was by 1.5 to 2 eV in our tests of three dioxides.", "With spin–orbit coupling a gap in r²SCAN+rVV10 is usually too narrow, so it needn't be nearer the real one than the gap without.", "r²SCAN+rVV10 can choose the wrong magnetic order, or give one to a crystal that really has none."], "structure": {"cell": {"a": 6.244, "b": 6.67, "c": 7.059, "alpha": 90.68, "beta": 100.65, "gamma": 97.5}, "sites": [["Np", "2i", 0.0222, 0.3541, 0.253], ["H", "2i", 0.4081, 0.0831, 0.6895], ["H", "2i", 0.4194, 0.1219, 0.9415], ["H", "2i", 0.4529, 0.3334, 0.7942], ["C", "2i", 0.3677, 0.1806, 0.7993], ["P", "2i", 0.0806, 0.1905, 0.7594], ["O", "2i", 0.014, 0.3168, 0.5809], ["O", "2i", 0.026, 0.32, 0.923], ["O", "2i", 0.0511, 0.0197, 0.2592], ["O", "2i", 0.2642, 0.7013, 0.7983], ["O", "2i", 0.308, 0.4112, 0.3048]], "relaxed_in": "r²SCAN+rVV10", "starting_structure": "a measured one from the Crystallography Open Database"}, "values": {"filled_shells": {"Np 6d": {"electrons_per_atom": 1.6, "centre_eV": -4.11, "lower_mark_eV": -6.6, "upper_mark_eV": -2.9}, "Np 5f": {"electrons_per_atom": 3.7, "centre_eV": -1.84, "lower_mark_eV": -3.9, "upper_mark_eV": 0.0}, "H 1s": {"electrons_per_atom": 0.6, "centre_eV": -4.42, "lower_mark_eV": -6.4, "upper_mark_eV": -2.8}, "C 2p": {"electrons_per_atom": 3.6, "centre_eV": -4.19, "lower_mark_eV": -6.0, "upper_mark_eV": -2.0}, "P 3p": {"electrons_per_atom": 1.1, "centre_eV": -5.71, "lower_mark_eV": -6.4, "upper_mark_eV": -3.8}, "O 2p": {"electrons_per_atom": 4.6, "centre_eV": -3.35, "lower_mark_eV": -6.4, "upper_mark_eV": -1.7}}, "shares_within_0.3_eV_of_the_valence_band_top_percent": {"Np 5f": 97, "O 2p": 2}, "shares_within_0.3_eV_of_the_conduction_band_bottom_percent": {"Np 5f": 92, "O 2p": 5, "Np 6d": 1, "the rest": 2}, "shares_of_the_highest_filled_state_percent": {"Np 5f": 97, "O 2p": 2}, "shares_of_the_lowest_empty_state_percent": {"Np 5f": 94, "O 2p": 3, "Np 6d": 1, "the rest": 1}}, "ground_state": {"method": "r²SCAN+rVV10", "program": "our DFT code", "energy_above_hull_meV_per_atom": 210, "magnetic_order": "antiferromagnetic"}, "run_times": {"this_property": ["Our DFT code, r²SCAN+rVV10 single point with density of states (22 atoms, 4×4×4 k-mesh, 648-point k-mesh for the density of states, spin-polarised): 4.1 min on 16 vCPUs (AMD EPYC)."]}}